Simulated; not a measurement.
{"property": "the formation energy and dipole of a step, from a vicinal face", "crystal": "bcc Mo", "terrace": "(211)", "step": "the step along [0-11] (that of faces tilted towards (100))", "vicinal_face": "(12 5 5)", "PBEsol_sizes_ang": {"terraces' width": 15.35, "step's period": 4.42, "step's height": 1.28}, "series": ["The step along [0-11] (that of faces tilted towards (100)) on Mo(211), by the terraces' width", "The step along [0-11] (that of faces tilted towards (100)) between (211) terraces, on the (12 5 5) faces of bcc crystals, by the crystal"], "method": "Plane-wave PAW DFT in VASP 6.6.1, in r²SCAN+rVV10, PBEsol, RPBE and LDA, with the dataset Mo_pv (made for PBE), a cutoff of 400 eV and 0.3 eV of first-order Methfessel–Paxton smearing, from which the energies are extrapolated to none. In rVV10, b is 11.95. PBEsol relaxed the atoms, keeping their symmetry, until no force passed 0.009 eV/Å, with rough real-space projectors and 11 k-points in the whole zone. Each method's energy is a single point on that structure, stretched to the method's own bulk lattice, on 64 k-points in PBEsol and as dense a mesh in the others. Each slab's energy includes a small correction for the truncation of its Ewald sum. The runs have no spin. There is no spin–orbit, zero-point or thermal term. No reconstruction was tried, though some real faces and edges have one.", "definitions": "A vicinal face is a regular staircase of terraces and steps, each one layer high. The step's energy is the face's energy less that of its terraces, for each period or length of step, so it includes the steps' interaction at this spacing. The terraces' part is read from a straight line through the energies of relaxed flat slabs of 6 to 20 layers, whose single points have 910 k-points, at as many Mo atoms for the area projected on the terrace. That fit, and the mean that gives the terrace's work function, weight the thicker slabs more. No rotation maps this terrace onto itself, so of two steps that descend opposite ways along its mirror line, only the sum of the energies is free of convention. Each one's own depends on our counting the terraces' area by perpendicular projection. The dipole is the fall in the work function from the flat terrace's, times the face's area for each period of step and the vacuum's permittivity, and is positive with its positive end outward. Each slab was cut from the bulk crystal with a centre of inversion, so that its two faces are alike, and no atom is held. Lengths are in Å, and atoms are listed from the outermost in. Neighbours are those within 3.25 Å as cut. An atom's move and the mean change in its distances to them are from the slab as cut. Its d centre is the mean energy of its filled d states, relative to the Fermi level.", "known_errors": "This method missed our check against 13 measured step energies, some of which are free energies at high temperature. r²SCAN+rVV10's median error was 17% (PBEsol 11%, LDA 14%, RPBE 41%), within our mark of 20%, but only 61% of clearly different pairs came in the right order, where we asked for 80%. Its eight values on Cu, Ag, Pt and Pb were all within 20%, and two on TiN(100) within 31%. On Nb(110) it was five times the measured value, whose surface probably held oxygen. Its dipoles were 28% under the measured one on Cu(111), and 76% under on Pt(111). In PBEsol tests, steps' energies on Cu(111), Cu(100), Ru(0001), Mo(110) and Ir(111) stayed within ±1.5% in slabs 16 to 24 Å thick. Al's were up to 17% higher at 18 Å than at 24 Å with a denser k-mesh and wider smearing, and their dipoles were up to 3.5 times as large, or of the other sign. From 24 to 36 Å, four of Al's then stayed within ±3%, though their dipoles still moved by 10 to 28%. One on Ir(110) varied by ±9% from 18 to 30 Å, one on Pb(100) by ±10% from 18 to 24 Å, and one on Pb(111) by ±13% from 18 to 36 Å. On wide terraces of Cu and Ag, a k-mesh 1.7 times as dense each way moved them by 1 to 3%. Relaxing in each method moved those on Cu, Ru, Mo and TiN(100) by at most 0.5%. None of 13 steps found a lower structure when shaken in a cell twice as long.", "step_energy_meV_per_period": {"r²SCAN+rVV10": 508, "PBEsol": 470, "RPBE": 421, "LDA": 481}, "step_energy_meV_per_ang": {"r²SCAN+rVV10": 114.0, "PBEsol": 106.2, "RPBE": 93.8, "LDA": 109.2}, "agreement": "The methods agree on its sign, and their range is 18% of their mean.", "changes_in_PBEsol's_energy_per_period_in_numerical_checks": {"a slab about 13 Å thick in place of 18": "-24 meV (5%)", "a k-mesh about 1.25 times as coarse each way": "+4 meV (1%)", "the two flat slabs of the nearest thicknesses in place of the line through all": "-25 meV (5%)"}, "trial_with_spin": "In r²SCAN+rVV10, on the relaxation's k-mesh and begun with 1 μB on each transition-metal atom, the thinner slab kept no moment over 0.05 μB.", "vicinal_face's_surface_energy_J_per_m2": {"r²SCAN+rVV10": 3.597, "PBEsol": 3.382, "RPBE": 2.834, "LDA": 3.483}, "vicinal_face's_work_function_eV": {"r²SCAN+rVV10": 4.1, "PBEsol": 4.1, "RPBE": 3.83, "LDA": 4.31}, "step_dipole_debye_per_period": {"r²SCAN+rVV10": 0.163, "PBEsol": 0.142, "RPBE": 0.152, "LDA": 0.132}, "change_in_PBEsol's_dipole_on_the_thinner_slab": "+0.019 debye (13%)", "in_PBEsol": {"missing_neighbours_per_period_beyond_the_terraces'": 0.67, "estimate_from_the_terrace's_energy_and_square_roots_of_neighbour_counts_meV_per_period": 215, "fall_in_the_step's_energy_by_relaxation_meV_per_period": 31, "slab": {"face": "(12 5 5)", "atoms": {"Mo": 80}, "thickness_in_the_terrace's_layers": 14.1, "cell_ang": [[4.424, 0.0, 0.0], [2.212, 15.404, 0.0], [0.0, 0.0, 29.7]], "upper_face's_atoms_that_lack_neighbours": ["Mo at 4.42 14.16 23.50; 7 neighbours; moved by +0.00 -0.05 -0.22; bonds -3.7%; d centre -2.09 eV", "Mo at 4.42 11.60 23.32; 8 neighbours; moved by +0.00 +0.09 -0.18; bonds -3.4%; d centre -2.29 eV", "Mo at 4.42 8.88 23.09; 8 neighbours; moved by +0.00 +0.07 -0.18; bonds -2.8%; d centre -2.19 eV", "Mo at 4.42 6.18 22.87; 8 neighbours; moved by +0.00 +0.07 -0.18; bonds -2.8%; d centre -2.19 eV", "Mo at 4.42 3.44 22.66; 8 neighbours; moved by +0.00 +0.03 -0.16; bonds -2.6%; d centre -2.17 eV", "Mo at 4.42 0.78 22.48; 10 neighbours; moved by +0.00 +0.07 -0.11; bonds -1.4%; d centre -2.15 eV", "Mo at 2.21 13.45 22.39; 12 neighbours; moved by +0.00 +0.03 +0.01; bonds -1.1%; d centre -2.64 eV", "Mo at 2.21 10.77 22.18; 12 neighbours; moved by +0.00 +0.05 +0.03; bonds -0.7%; d centre -2.58 eV", "Mo at 2.21 8.06 21.94; 12 neighbours; moved by +0.00 +0.04 +0.02; bonds -1.0%; d centre -2.61 eV", "Mo at 2.21 5.36 21.73; 12 neighbours; moved by +0.00 +0.05 +0.03; bonds -0.8%; d centre -2.60 eV", "Mo at 2.21 2.65 21.51; 12 neighbours; moved by +0.00 +0.03 +0.03; bonds -0.8%; d centre -2.54 eV", "Mo at 4.42 15.34 21.30; 13 neighbours; moved by +0.00 +0.01 +0.05; bonds -0.5%; d centre -2.85 eV"]}}, "terrace's_surface_energy_J_per_m2": {"r²SCAN+rVV10": 3.491, "PBEsol": 3.283, "RPBE": 2.747, "LDA": 3.381}, "terrace's_work_function_eV": {"r²SCAN+rVV10": 4.19, "PBEsol": 4.18, "RPBE": 3.92, "LDA": 4.39}, "bulk_lattices_ang": {"r²SCAN+rVV10": {"a": 3.149}, "PBEsol": {"a": 3.128}, "RPBE": {"a": 3.174}, "LDA": {"a": 3.113}}, "run_times": ["r²SCAN+rVV10 fit of a bulk lattice, in VASP (1 atoms): 108 s on 16 vCPUs (AMD EPYC).", "PBEsol fit of a bulk lattice, in VASP (1 atoms): 34 s on 16 vCPUs (AMD EPYC).", "RPBE fit of a bulk lattice, in VASP (1 atoms): 27 s on 16 vCPUs (Intel Xeon).", "LDA fit of a bulk lattice, in VASP (1 atoms): 26 s on 16 vCPUs (Intel Xeon).", "PBEsol relaxation of a slab, in VASP, 2 runs (58 to 80 atoms): 1,444 to 3,225 s each on 32 vCPUs (AMD EPYC).", "r²SCAN+rVV10 single point of a slab, in VASP, 2 runs (58 to 80 atoms): 848 to 9,171 s each on 32 vCPUs (AMD EPYC, Intel Xeon).", "PBEsol relaxation of a slab, in VASP, 15 runs (6 to 20 atoms): 292 to 5,462 s each on 16 vCPUs (AMD EPYC, Intel Xeon).", "r²SCAN+rVV10 single point of a slab, in VASP, 15 runs (6 to 20 atoms): 700 to 6,709 s each on 16 vCPUs (AMD EPYC).", "PBEsol single point of a slab, in VASP, 3 runs (58 to 80 atoms): 1,660 to 5,240 s each on 32 vCPUs (AMD EPYC, Intel Xeon).", "PBEsol single point of a slab, in VASP, 18 runs (6 to 20 atoms): 242 to 5,190 s each on 16 vCPUs (AMD EPYC).", "RPBE single point of a slab, in VASP (80 atoms): 10,094 s on 32 vCPUs (AMD EPYC).", "RPBE single point of a slab, in VASP, 16 runs (6 to 20 atoms): 222 to 4,113 s each on 16 vCPUs (AMD EPYC).", "LDA single point of a slab, in VASP (80 atoms): 5,469 s on 32 vCPUs (AMD EPYC).", "LDA single point of a slab, in VASP, 18 runs (6 to 20 atoms): 207 to 3,438 s each on 16 vCPUs (AMD EPYC, Intel Xeon)."]}